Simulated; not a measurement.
{"material": "amorphous Hf₅₃Ti₄₇ oxide", "nominal_atomic_percent": {"Hf": 17.67, "O": 66.67, "Ti": 15.67}, "how_its_cells_were_made": "The learned potential PET-MAD-S 1.6 cooled 6 melts of about 102 atoms (starting temperature 3800 to 4200 K) at 85 to 92 K/ps, with its pressure corrected to DFT's, to 45% of their starting temperature, and then to 300 K in a few ps. VASP, in r²SCAN+rVV10 without spin, then relaxed each glass's atoms and volume at 0 K. Springs kept the hot anions from pairing. So fast a quench leaves more disorder than a real glass has, and the composition may really crystallise or unmix.", "cell": "Number 5 of 6. One cell's values scatter about the glass's.", "atoms_in_the_cell": {"Hf": 18, "O": 68, "Ti": 16}, "structure": {"method": "A learned potential's quench, last relaxed in r²SCAN+rVV10 by our DFT code.", "cubic_cell_side_angstrom": 10.573, "positions_angstrom": {"Hf": [[2.93, 8.6, 9.51], [6.42, 2.38, 7.04], [5.87, 9.82, 4.52], [7.67, 7.04, 4.77], [4.71, 4.73, 4.21], [9.94, 0.16, 9.64], [1.91, 9.62, 4.89], [3.95, 10.54, 7.07], [7.71, 4.63, 2.41], [6.1, 9.8, 10.12], [0.45, 6.52, 5.65], [0.43, 0.97, 6.78], [4.09, 2.0, 9.54], [5.24, 7.08, 1.68], [3.7, 4.23, 7.1], [5.78, 4.98, 9.76], [5.28, 2.2, 2.21], [0.48, 2.7, 0.9]], "O": [[4.6, 8.24, 10.56], [4.72, 5.89, 8.19], [9.38, 6.83, 0.22], [1.93, 9.97, 2.91], [9.11, 8.9, 8.91], [3.57, 1.97, 7.54], [3.02, 3.72, 5.1], [9.25, 0.73, 3.38], [9.91, 5.82, 8.44], [8.61, 6.38, 2.87], [1.76, 1.29, 5.09], [2.91, 4.13, 9.14], [7.87, 9.91, 5.48], [6.61, 5.9, 6.3], [7.59, 3.86, 9.93], [2.67, 9.83, 0.59], [4.06, 10.48, 9.13], [5.26, 3.5, 8.42], [9.38, 4.25, 1.26], [0.96, 5.21, 4.17], [10.51, 10.06, 5.36], [3.87, 8.41, 7.65], [6.19, 6.09, 3.53], [3.87, 1.09, 3.08], [7.49, 8.66, 3.46], [6.67, 5.68, 1.02], [7.42, 2.45, 1.67], [6.26, 1.4, 9.09], [3.69, 6.28, 2.95], [5.05, 0.59, 0.82], [6.89, 8.33, 0.89], [1.98, 10.17, 6.93], [5.07, 3.23, 0.35], [5.69, 0.64, 6.21], [7.91, 0.09, 10.52], [7.84, 2.1, 5.5], [9.12, 0.45, 7.62], [0.81, 1.16, 8.69], [4.26, 5.73, 0.41], [0.57, 7.84, 7.25], [5.97, 8.1, 5.56], [2.52, 2.48, 0.4], [0.92, 2.69, 2.82], [4.84, 8.93, 2.76], [1.68, 4.91, 1.48], [0.25, 4.11, 9.87], [9.37, 2.09, 10.18], [9.15, 5.5, 5.68], [6.44, 0.83, 3.38], [8.34, 7.62, 6.83], [0.76, 9.08, 9.94], [5.34, 3.62, 5.93], [1.38, 7.62, 1.77], [1.73, 7.64, 4.55], [1.78, 6.84, 9.42], [3.91, 3.72, 2.59], [8.84, 3.6, 3.82], [6.51, 9.32, 8.22], [3.9, 9.73, 5.16], [0.08, 2.91, 5.99], [1.67, 5.16, 7.02], [3.97, 5.98, 5.76], [6.25, 3.53, 3.47], [9.72, 9.02, 2.12], [8.0, 3.81, 7.29], [7.35, 6.11, 9.05], [9.65, 7.79, 4.67], [0.31, 0.61, 0.9]], "Ti": [[10.46, 7.66, 8.87], [3.73, 10.22, 2.06], [8.51, 7.75, 1.61], [9.0, 3.6, 5.69], [0.95, 9.44, 1.41], [7.61, 2.01, 10.43], [1.85, 6.31, 2.89], [7.96, 1.85, 3.61], [8.07, 9.4, 7.33], [1.4, 5.14, 8.83], [8.03, 5.83, 7.43], [9.17, 9.54, 4.12], [9.13, 5.04, 10.17], [4.93, 7.08, 6.79], [1.46, 2.97, 4.49], [3.22, 4.23, 0.94]]}}, "density": {"method": "The volume that VASP's r²SCAN+rVV10 gave after the learned potential's quench.", "known_error": "It was 4% from the measured density (root mean square) in 45 oxide glasses and dense films.", "g_per_cm3": 7.12}, "thermal_conductivity": {"method": "Calculated by the harmonic theory of Allen and Feldman, in r²SCAN+rVV10 without spin, by our plane-wave PAW DFT code. That relaxed the cell's atoms again at its volume, to 0.003 eV/Å, and found its force constants by perturbation theory, at 500 eV and Γ. They were interpolated to 4×4×4 wavevectors, with the long-ranged forces of the Born charges. A mode's diffusivity sums its couplings to the others by the heat flux, and we gave that sum's delta function a Gaussian's standard deviation of 1.2 meV, which is four spacings of the lower half of the modes. The modes have Bose–Einstein statistics, and the structure is frozen at every temperature. Anharmonicity, the long free paths of sound waves, any electrons' heat and a film's interfaces are left out.", "known_error": "It usually reads low, and it failed its check on films. For about 55 bulk oxide glasses at room temperature, it gave a median 0.8 of the measured value, and 0.65 to 1.1 for eight in ten. About a quarter of those were measured as diffusivities, which we multiplied by our own heat capacities. For 19 oxide and nitride films the median was 0.8 too, but that range was 0.5 to 1.6, and it predicted the changes between one laboratory's films no better than assuming none. In–Zn and In–Ga–Zn oxides read 0.45 to 0.75, and no oxide of Hf or Zr could be checked. Other temperatures are nearly unchecked, and the cold values can be much lower still, as Si₃N₄'s was at 100 K.", "at_300_k_w_per_m_k": 0.881, "along_x_y_and_z_at_300_k_w_per_m_k": [0.849, 0.914, 0.88], "by_temperature_w_per_m_k": {"100 K": 0.373, "150 K": 0.554, "200 K": 0.696, "250 K": 0.803, "300 K": 0.881, "400 K": 0.981, "500 K": 1.04, "600 K": 1.07}}, "dielectric_response": {"method": "Perturbation theory in r²SCAN+rVV10 by our DFT code, on a shifted 2×2×2 mesh, with the ions' part from the harmonic modes at Γ. One soft mode can dominate that part in a cell.", "known_error": "These weren't themselves checked against measurements. In 356 oxide cells both constants were a median 2% above those of a method in VASP, whose static constant erred by about 25% against measured oxides. That one was 1.6 to 1.8 times too high for five of nine films with much La or Zr, and only 0.4 to 0.6 of the four highest measured constants, those of Nb₂O₅, SrTa₂O₆, LaLuO₃ and a bismuth borate.", "electronic_dielectric_constant": 4.93, "static_dielectric_constant": 22.0, "mean_born_charges_e": {"Hf": 5.26, "O": -2.54, "Ti": 4.89}}, "run_times": ["r²SCAN+rVV10 relaxation, perturbation theory with a field and Allen–Feldman sums in our DFT code (102 atoms): 755 s on 16 vCPUs (AMD EPYC)."]}